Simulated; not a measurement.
{"formula": "MoCo3", "space_group": "P6_3/mmc", "property": "plasma frequency and Fermi velocity", "method": {"name": "r²SCAN", "program": "The DFT code and BoltzTraP2 26.3.1", "known_error": "In our tests on 28 metals, its plasma frequencies missed the measured ones by 13% in the median and were mostly too high, most of all in the magnets Fe and FeSn, at 1.7 and 2.6 times the measured."}, "notes": ["BoltzTraP2 interpolated the bands from 504 irreducible k-points. The sums over the Fermi surface are at 300 K, without spin–orbit coupling, averaged over magnetic domains. The plasma frequency is Drude's, unscreened. All electrons are taken to have one mean free path λ, which isn't calculated. Correlations that make electrons heavier are left out.", "These are the figures of the magnetic order that is given, and can change much with that order.", "The remaining notes are on the crystal's structure and ground state.", "r²SCAN puts the magnetic metals Cr, Fe and Co too low in energy beside many of their compounds, so one that has been made can seem unstable, most of all where that element is among its competing phases.", "A non-collinear magnetic order, of which none was calculated, may be lower.", "r²SCAN can give a metal moments that are too large, or that the real one lacks, and can choose the wrong order."], "caution": "The crystal's structure or ground state is in some doubt; see the notes after the results.", "structure": {"cell": {"a": 5.076, "c": 4.132}, "sites": [["Mo", "2c", "1/3", "2/3", 0.25], ["Co", "6h", 0.8374, 0.6748, 0.25]], "relaxed_in": "r²SCAN", "starting_structure": "a measured one from the Crystallography Open Database"}, "values": {"plasma_frequency_eV": 2.31, "rms_fermi_velocity_1e5_m_per_s": 1.77, "resistivity_times_mean_free_path_1e-16_ohm_m2": 18.6, "lowest_plasma_frequency_eV": 2.2, "highest_plasma_frequency_eV": 2.37, "resistivity_times_mean_free_path_along_best_axis_1e-16_ohm_m2": 18.3, "resistivity_times_mean_free_path_along_worst_axis_1e-16_ohm_m2": 19.2}, "ground_state": {"method": "r²SCAN", "program": "dft", "energy_above_hull_meV_per_atom": 102, "magnetic_order": "antiferromagnetic"}, "notes_on_the_results": {"notes": ["The plasma frequency is 2.37 eV in the ab plane and 2.20 along c, with a root mean square of 2.31.", "The resistivity times λ is 18.3 × 10⁻¹⁶ Ω m² in the ab plane and 19.2 along c, with a harmonic mean of 18.6.", "The remaining notes are on the crystal's structure and ground state.", "In its magnetic order, a distortion strains the crystal by up to 0.9% and shifts atoms by up to 0.01 Å, which is averaged out in the structure that is given."]}, "run_times": {"this_property": ["r²SCAN single point with band energies, 6 runs (16 atoms, 448 k-points, spin-polarised): from 63 s (bands at 80 k-points) to 2.8 min (bands at 320 k-points) on 16 vCPUs, summing to 11 min.", "BoltzTraP2, band interpolation and Boltzmann transport, 3 runs (16 atoms): from 6 s (18 bands, 80 irreducible k-points) to 9 s (20 bands, 504 irreducible k-points) on 4 vCPUs (AMD EPYC), summing to 22 s.", "Together these used 2.9 vCPU-hours."]}}